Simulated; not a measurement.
{"conductor": "Ir (fcc)", "boundary": "Σ9 (114)[1-10] symmetric tilt boundary", "disorientation_deg": 38.9, "guest": "C", "series": ["The resistance that guests add to the Σ9 (114)[1-10] symmetric tilt boundary of Ir (fcc)", "The resistance that C adds to conductors' grain boundaries"], "method": "Landauer transmission at zero bias between two semi-infinite perfect crystals, from plane-wave PAW DFT in our DFT code, in r²SCAN, PBEsol, LAK (the meta-GGA of Lebeda, Aschebrock and Kümmel) and PBEsol+SOC (with spin–orbit coupling), all on one structure. The junction's potential comes from a slab of 118 atoms, with about 15 Å or more of each crystal, k-points that span 38 Å or more, a Gaussian smearing of 0.1 eV and no search for lower electronic states. Each crystal's potential comes from a bulk run of its own. The plane waves fade out smoothly around 570 eV in r²SCAN, 390 eV in PBEsol, 570 eV in LAK and 390 eV in PBEsol+SOC. The conductance per area, G, is averaged over the electrons' energies at 300 K, with the atoms at rest, and is summed over 544 inequivalent k-points in r²SCAN, which the program refined. With G₁ and G₂ the perfect crystals' ballistic conductances, the specific resistance is 1/G − (1/G₁ + 1/G₂)/2, a formula that takes the arriving electrons' directions to be randomised. 1 fΩ m² is 10⁻¹⁵ Ω m². Those sizes and methods are of the cell with 3.19 guests per nm². The clean boundary has the same cutoffs, in its own repeat.", "structure_found_by": "The clean boundary is flat, ordered and at 0 K. 18,417 trials on interatomic potentials, ranked by the learned potential PET-MAD, proposed its forms. r²SCAN relaxed the best in a periodic bicrystal, whose boundaries are about 12 Å apart, and this is the lowest that ended soundly, or the simplest that ties with it. It was then set between two perfect crystals at r²SCAN's lattice, which were held at the offset of that bicrystal's grains, and r²SCAN relaxed the 23 Å between them again, in a slab with about 7 Å or more of each. At 0.8 guests per nm², a learned potential proposed the guest's sites, r²SCAN relaxed 7 of them, and the lowest sound one was taken. Each denser cell starts from that site in a smaller repeat, with no new search, so it needn't be the lowest form at its coverage, and whether it would form wasn't calculated. Every cell was relaxed as a bicrystal with guests at one of its two boundaries, whose grains could part and slide, and then between perfect crystals as the clean one was. The guests are an ordered array, and not a random one. The dilute guest had no moment over 0.1 μB, so no cell has spin.", "tests": "On 15 ordered grain boundaries in 11 conductors, 25 Å of each crystal in the slab changed the resistance by at most 0.5%. Relaxing a region about 10 Å thicker around each of those boundaries changed its resistance by at most 2%. As a second code, SIESTA with TBtrans repeated 200 of our smaller ordered boundaries in PBEsol, on the same structures and by the same formula. Of those, 95 had a guest, and 183 were drawn at random. It gave no result on 2 more. Our DFT code's whole resistance differed from SIESTA's by a median 1.3%, and by at most 20%. In seven null tests, in which the guest was the host's own atom in a shaken supercell, the resistance came within 1.5% of the clean boundary's, and our margin for a real change is twice that. Without the refined run, what the guests add in the main method moved by a median 0.2% of the clean boundary's resistance, and by at most 3%, in 51 cells of 19 cases. A null test at copper's coherent twin was then 3.6% off, so without that run the margin is 7% at a boundary that reflects under a tenth.", "lab_check": "We found no usable measurement of what a known amount of an impurity adds to a boundary's resistance. On elemental metals' clean boundaries this method missed its lab check, as in earlier studies, since real polycrystals resisted up to several times as much.", "doubts": ["Some of these results are doubtful; see the notes after them."], "the_dilute_site": {"about": "In r²SCAN and RPBE, on r²SCAN's structures, scaled to each method's lattice, at a fixed length and at 0 K. A negative energy favours the boundary over the guest's lowest site in the bulk. No such energy is given in PBEsol, where another form or spin state of the guest at this boundary lies over 0.05 eV below this one. In 20 tests, twice the area moved such an energy by about 0.04 eV on average (3 to 6% of the mean size), and by 0.2 eV at most. The lab check above isn't of these energies.", "sort": "an added atom", "distance_from_the_boundary's_plane_A": 0.08, "segregation_energy_eV": {"r²SCAN": -1.83, "RPBE": -1.55}}, "by_coverage": [{"guests_per_nm2": 0.8, "guests'_spacing_along_their_rows_and_between_those_A": [10.9, 11.5], "doubts": ["Some of these results are doubtful; see the notes after them."], "results": {"r²SCAN": {"specific_resistance_fOhm_m2": 0.582, "conductance_per_fOhm_m2": 0.933, "perfect_crystal's_ballistic_conductance_per_fOhm_m2": 2.04, "percent_of_channels_reflected": 54.3, "program's_estimate_of_the_k_sum's_error_in_the_conductance_percent": 0.7}, "PBEsol": {"specific_resistance_fOhm_m2": 0.576, "conductance_per_fOhm_m2": 0.9424, "perfect_crystal's_ballistic_conductance_per_fOhm_m2": 2.06, "percent_of_channels_reflected": 54.3, "program's_estimate_of_the_k_sum's_error_in_the_conductance_percent": 0.8}, "LAK": {"specific_resistance_fOhm_m2": 0.605, "conductance_per_fOhm_m2": 0.9077, "perfect_crystal's_ballistic_conductance_per_fOhm_m2": 2.01, "percent_of_channels_reflected": 54.9, "program's_estimate_of_the_k_sum's_error_in_the_conductance_percent": 0.7}, "PBEsol+SOC": {"no_result": "It ran out of memory."}}, "clean_boundary's_specific_resistance_fOhm_m2": {"r²SCAN": 0.55, "PBEsol": 0.543, "LAK": 0.57, "PBEsol+SOC": 0.584}, "added_resistance_fOhm_m2": {"r²SCAN": 0.032, "PBEsol": 0.033, "LAK": 0.035}, "added_as_percent_of_the_clean": {"r²SCAN": 6, "PBEsol": 6, "LAK": 6}, "agreement": "All 3 methods with a value have it raise the resistance, by 6%.", "in_r²SCAN": {"guest's_neighbours_within_1.25_times_its_shortest_bonds_A": {"Ir": [1.96, 2.0, 2.0, 2.04, 2.23]}, "widening_over_the_clean_boundary_A": 0.05, "grains'_slide_from_the_start_A": 0.05, "largest_change_in_a_distance_under_3.5_A_from_the_start_A": 0.03, "guest's_Bader_charge_e": -0.58}, "notes_on_the_results": {"doubts": ["In r²SCAN and PBEsol and LAK this cell or the clean one lacks the second, refined self-consistent run, so their difference is less sure."]}}, {"guests_per_nm2": 3.19, "guests'_spacing_along_their_rows_and_between_those_A": [2.7, 11.5], "doubts": ["Some of these results are doubtful; see the notes after them."], "results": {"r²SCAN": {"specific_resistance_fOhm_m2": 0.627, "conductance_per_fOhm_m2": 0.897, "perfect_crystal's_ballistic_conductance_per_fOhm_m2": 2.05, "percent_of_channels_reflected": 56.3, "program's_estimate_of_the_k_sum's_error_in_the_conductance_percent": 0.8}, "PBEsol": {"specific_resistance_fOhm_m2": 0.618, "conductance_per_fOhm_m2": 0.907, "perfect_crystal's_ballistic_conductance_per_fOhm_m2": 2.06, "percent_of_channels_reflected": 56.1, "program's_estimate_of_the_k_sum's_error_in_the_conductance_percent": 0.8}, "LAK": {"specific_resistance_fOhm_m2": 0.652, "conductance_per_fOhm_m2": 0.8719, "perfect_crystal's_ballistic_conductance_per_fOhm_m2": 2.02, "percent_of_channels_reflected": 56.8, "program's_estimate_of_the_k_sum's_error_in_the_conductance_percent": 0.7}, "PBEsol+SOC": {"specific_resistance_fOhm_m2": 0.663, "conductance_per_fOhm_m2": 0.8503, "perfect_crystal's_ballistic_conductance_per_fOhm_m2": 1.95, "percent_of_channels_reflected": 56.4, "program's_estimate_of_the_k_sum's_error_in_the_conductance_percent": 0.8}}, "clean_boundary's_specific_resistance_fOhm_m2": {"r²SCAN": 0.55, "PBEsol": 0.543, "LAK": 0.57, "PBEsol+SOC": 0.584}, "added_resistance_fOhm_m2": {"r²SCAN": 0.077, "PBEsol": 0.075, "LAK": 0.082, "PBEsol+SOC": 0.079}, "added_as_percent_of_the_clean": {"r²SCAN": 14, "PBEsol": 14, "LAK": 14, "PBEsol+SOC": 13}, "agreement": "All 4 methods with a value have it raise the resistance, by 13% to 14%.", "in_r²SCAN": {"guest's_neighbours_within_1.25_times_its_shortest_bonds_A": {"Ir": [1.97, 2.03, 2.03, 2.05, 2.24]}, "widening_over_the_clean_boundary_A": 0.16, "grains'_slide_from_the_start_A": 0.23, "largest_change_in_a_distance_under_3.5_A_from_the_start_A": 0.26, "guest's_Bader_charge_e": -0.55}, "notes_on_the_results": {"doubts": ["In r²SCAN and PBEsol and LAK and PBEsol+SOC this cell or the clean one lacks the second, refined self-consistent run, so their difference is less sure."]}}], "the_boundary": {"about": "In r²SCAN, for the clean boundary in the periodic bicrystal. A bond joins atoms within 3.28 Å. An atom is disturbed if its neighbours lie, as a root mean square, over a tenth of the shortest bond from their places in either grain.", "lattice_constants_A": [3.845, 3.845, 3.845], "energy_J_m2": 1.63, "excess_volume_A3_per_A2": 0.31, "repeat's_area_A2": 31.4, "the_boundary's_plane_is": "no mirror or glide plane", "disturbed_atoms_per_nm2": 38.3, "net_bonds_missing_per_nm2": 19.1, "shortest_distances_A": {"bicrystal": {"Ir–Ir": 2.56}, "bulk": {"Ir–Ir": 2.72}}}, "structure_at_3.19_guests_per_nm2": {"guest's_place_among_the_atoms_between_counted_from_0": 25, "repeat_in_the_plane_A": [[2.7188, 0.0, 0.0], [0.0, 11.5349, 0.0]], "lower_crystal": {"fills_the_heights_below_A": 0.02, "vectors_A": [[-2.7188, 0.0, 0.0], [0.0, -11.5349, 0.0], [1.3594, -4.4858, 0.4531]], "atoms_A": [["Ir", 2.04, 1.371, 5.684]]}, "atoms_between_A": [["Ir", 2.04, 9.063, 0.249], ["Ir", 0.68, 4.58, 0.704], ["Ir", 2.04, 0.088, 1.154], ["Ir", 0.68, 7.147, 1.608], ["Ir", 2.04, 2.655, 2.049], ["Ir", 0.68, 9.706, 2.523], ["Ir", 2.04, 5.224, 2.969], ["Ir", 0.68, 0.728, 3.404], ["Ir", 2.04, 7.791, 3.879], ["Ir", 0.68, 3.297, 4.305], ["Ir", 2.04, 10.354, 4.806], ["Ir", 0.68, 5.881, 5.235], ["Ir", 2.04, 1.367, 5.656], ["Ir", 0.68, 8.426, 6.158], ["Ir", 2.04, 3.933, 6.542], ["Ir", 0.68, 10.966, 7.073], ["Ir", 2.04, 6.517, 7.523], ["Ir", 0.68, 1.995, 7.9], ["Ir", 2.04, 9.059, 8.442], ["Ir", 0.68, 4.608, 8.74], ["Ir", 2.04, 0.14, 9.326], ["Ir", 0.68, 7.075, 9.866], ["Ir", 2.039, 2.674, 10.064], ["Ir", 0.68, 9.755, 10.684], ["Ir", 0.68, 4.649, 11.316], ["C", 0.68, 8.147, 11.828], ["Ir", 0.68, 1.967, 12.222], ["Ir", 2.039, 6.746, 12.387], ["Ir", 2.04, 11.176, 12.529], ["Ir", 2.039, 4.078, 13.478], ["Ir", 0.68, 8.831, 13.766], ["Ir", 2.039, 1.588, 14.448], ["Ir", 0.68, 6.079, 14.737], ["Ir", 2.039, 10.608, 15.183], ["Ir", 0.68, 3.528, 15.726], ["Ir", 2.039, 8.015, 16.063], ["Ir", 0.68, 0.959, 16.642], ["Ir", 2.039, 5.458, 17.017], ["Ir", 0.68, 9.938, 17.448], ["Ir", 2.039, 2.894, 17.982], ["Ir", 0.68, 7.391, 18.349], ["Ir", 2.039, 0.32, 18.868], ["Ir", 0.68, 4.825, 19.289], ["Ir", 2.039, 9.305, 19.724], ["Ir", 0.68, 2.252, 20.221], ["Ir", 2.039, 6.747, 20.631], ["Ir", 0.68, 11.218, 21.113], ["Ir", 2.039, 4.182, 21.561], ["Ir", 0.68, 8.661, 22.005], ["Ir", 2.039, 1.609, 22.468], ["Ir", 0.68, 6.103, 22.906], ["Ir", 2.039, 10.581, 23.372]], "upper_crystal": {"fills_the_heights_above_A": 23.596, "vectors_A": [[2.7188, 0.0, 0.0], [0.0, 11.5349, 0.0], [-1.3594, 4.4858, 0.4531]], "atoms_A": [["Ir", 0.68, 9.943, 17.479]]}}, "notes_on_the_results": {"doubts": ["Few or none of the search's random starts led straight to this form, so a lower one may well exist."]}, "run_times": ["r²SCAN relaxation between two leads, in our DFT code (81 atoms): 20 s on one H200.", "r²SCAN relaxation of a bicrystal and its third vector, in our DFT code, 2 runs (200 to 201 atoms): 287 to 943 s each on 32 vCPUs (AMD EPYC, AMD EPYC 9755).", "r²SCAN relaxation between two leads, in our DFT code, in which at least one calculation stopped for want of memory: 1,015 s on 32 vCPUs (AMD EPYC 9755).", "r²SCAN relaxation between two leads, in our DFT code (325 atoms): 90 s on one H100.", "r²SCAN transmission in our DFT code (469 atoms): 4,148 s on one H100.", "PBEsol transmission in our DFT code (469 atoms): 1,221 s on one H100.", "LAK transmission in our DFT code (469 atoms): 4,104 s on one H100.", "transmission in our DFT code, with no result as it ran out of memory, 3 runs: 43 to 50 s each on one H100.", "PBEsol+SOC transmission in our DFT code, in which at least one calculation stopped for want of memory, 3 runs: 2 to 14 s each on 32 vCPUs (AMD EPYC, Intel Xeon).", "r²SCAN transmission in our DFT code, 2 runs (117 to 118 atoms): 1,563 to 1,799 s each on 32 vCPUs (Intel Xeon).", "PBEsol transmission in our DFT code, 2 runs (117 to 118 atoms): 1,131 to 2,087 s each on 32 vCPUs (AMD EPYC, AMD EPYC 9755).", "LAK transmission in our DFT code, 2 runs (117 to 118 atoms): 1,270 to 1,402 s each on 32 vCPUs (AMD EPYC, AMD EPYC 9755).", "PBEsol+SOC transmission in our DFT code, 2 runs (117 to 118 atoms): 259 to 493 s each on one H100.", "r²SCAN relaxation of a bicrystal and its third vector, in our DFT code, 2 runs (50 to 51 atoms): 116 to 148 s each on 16 vCPUs (AMD EPYC, Intel Xeon).", "r²SCAN relaxation between two leads, in our DFT code (82 atoms): 344 s on 32 vCPUs (Intel Xeon)."]}